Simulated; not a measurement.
{"formula": "Pd3Zn8", "space_group": "C2/m", "property": "relaxed structure and formation energy", "method": {"name": "r²SCAN", "program": "dft", "known_error": "On alloys and other crystals with few anions or none in our tests, it missed measured formation enthalpies by 0.05 eV per atom and volumes by 1.5% on average. Its competing phases and elements may have used any of our builds. Put on one zero, their energies agreed within 0.13 meV per atom in nine of ten, but about one magnetic run in fifty ended in another state."}, "notes": ["A learned potential took the relaxation's first steps, and DFT finished it. No distortion of lower symmetry was looked for, except any that an order of spins or orbitals brings, so the crystal may be unstable against one.", "The hull is built from a list of measured and predicted phases of these elements, in the same method. Most of those were relaxed by a learned potential and then loosely by DFT, which in a few left the potential's cell as it was.", "In our tests the cohesive energies of 22 transition metals missed by 0.4 eV per atom on average, and a compound carries its elements' errors in proportion.", "The states at the Fermi level are averaged over about 0.1 eV.", "A label such as Pd1 counts that element's sites, in the structure's order.", "The formation energy is relative to fcc Pd (ferromagnetic in r²SCAN, unlike the real metal; the moments lower that metal by about 10 meV per Pd atom) and hcp Zn.", "Our list of phases has no other structure of this formula, so none was compared."], "values": {"formation_energy_eV_per_atom": -0.389, "energy_above_hull_meV_per_atom": 7, "cohesive_energy_eV_per_atom": 2.58, "band_gap_eV": 0.0, "states_at_fermi_level_per_eV_per_atom": 0.24, "unenhanced_sommerfeld_coefficient_mJ_per_K2_per_mol_of_atoms": 0.57, "density_g_per_cm3": 9.14, "volume_Å3_per_atom": 13.91, "magnetic_order": "none", "dimensions_of_bonding": 3, "is_polar": false, "nearest_neighbours_Å": {"Pd–Zn": 2.61, "Zn–Zn": 2.62}, "neighbours": {"Pd1": "12 Zn at 2.62 to 2.75 Å [cuboctahedron]", "Pd2": "11 Zn at 2.61 to 2.78 Å and 1 Pd at 2.92 Å [cuboctahedron]", "Zn1": "8 Zn at 2.64 to 2.76 Å and 4 Pd (2 at 2.70, 1 at 2.71 and 1 at 2.75 Å) [cuboctahedron]", "Zn2": "8 Zn at 2.63 to 2.74 Å and 4 Pd (1 at 2.65, 1 at 2.72 and 2 at 2.74 Å) [cuboctahedron]", "Zn3": "7 Zn at 2.62 to 2.80 Å and 5 Pd (2 at 2.64, 1 at 2.74 and 2 at 2.78 Å) [cuboctahedron]", "Zn4": "4 Pd (2 at 2.61 and 2 at 2.62 Å) and 8 Zn at 2.71 to 2.76 Å [cuboctahedron]"}, "lowest_mixture_of_other_formulas": [{"formula": "PdZn3", "space_group": "I4/mmm", "share_of_atoms": 0.909, "formation_energy_eV_per_atom": -0.376, "structure_is_from": "the Materials Project"}, {"formula": "PdZn", "space_group": "P4/mmm", "share_of_atoms": 0.091, "formation_energy_eV_per_atom": -0.596, "structure_is_from": "the Materials Project"}], "energy_above_that_mixture_meV_per_atom": 7}, "structure": {"cell": {"a": 8.811, "b": 3.747, "c": 9.478, "beta": 102.13}, "sites": [["Pd", "2a", 0, 0, 0], ["Pd", "4i", 0.0988, 0, 0.6446], ["Zn", "4i", 0.1788, 0, 0.2747], ["Zn", "4i", 0.2732, 0, 0.9094], ["Zn", "4i", 0.3684, 0, 0.5437], ["Zn", "4i", 0.454, 0, 0.1795]], "relaxed_in": "r²SCAN", "before_relaxation": {"source": "a calculated one from the Alexandria database", "space_group": "C2/m", "cell": {"a": 8.988, "b": 3.713, "c": 9.762, "beta": 102.05}, "sites": [["Pd", "2a", 0, 0, 0], ["Pd", "4i", 0.0993, 0, 0.6449], ["Zn", "4i", 0.1785, 0, 0.2748], ["Zn", "4i", 0.2733, 0, 0.9088], ["Zn", "4i", 0.3687, 0, 0.5438], ["Zn", "4i", 0.4548, 0, 0.1799]]}}, "notes_on_the_results": {"notes": ["The relaxed crystal is itself among the listed phases, one from Alexandria.", "No lower state came from starting with parallel spins."]}, "run_times": {"relaxation_and_ground_state": ["The learned potential PET-MAD, first guess at the structure, which DFT may not use (11 atoms): 14 s on 4 vCPUs (AMD EPYC).", "r²SCAN single point, 2 runs (11 atoms): 16 s (80 k-points, spin-polarised) and 16 s (200 k-points, light settings) on 4 vCPUs (AMD EPYC).", "r²SCAN single point, 3 runs (11 atoms): from 8 s (200 k-points, spin-polarised, light settings) to 11 s (588 k-points) on 16 vCPUs (AMD EPYC), summing to 29 s.", "r²SCAN relaxation, 2 runs (11 atoms): 16 s (288 k-points, 7 steps) and 30 s (588 k-points, 11 steps) on 16 vCPUs (AMD EPYC).", "r²SCAN single point with band energies (11 atoms, 384 k-points, bands at 390 k-points): 21 s on 16 vCPUs (AMD EPYC).", "Together these used 29 vCPU-minutes."]}}